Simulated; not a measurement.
{"formula": "Sc4BiS2", "space_group": "Cmcm", "property": "optical response and colour of a metal", "method": {"name": "r²SCAN", "program": "dft", "known_error": "In our tests on 21 metals, its reflectance near 633 nm missed the measured one by 4 percentage points in the median, but by 19 to 28 in copper, TiN and AuAl₂, and in an earlier test by 38 in VN."}, "notes": ["The spectrum is that of independent particles, without local fields or spin–orbit coupling. The free electrons' damping isn't calculated, but taken as 0.1 eV. The transitions between bands are smeared by 0.1 eV, and their lifetimes, which would smooth peaks and dips, are left out.", "A reflectance is a flat surface's at normal incidence, and the colour is that of its mirror reflection in daylight. They and ε are means over polarisations. The film is free-standing and has that mean ε, and the sunlight is AM1.5G. The sphere is far smaller than the wavelength, and a value for a range is a mean over photon energy. The dip is the lowest clear local minimum from 390 to 750 nm, and its place is only rough.", "The lowest plasmon is taken as the first energy at which ε₁ rises through zero with an ε₂ under 2, or under 5 if that zero is sharp. The strongest peak of energy loss can lie far higher. Over 8 eV ε₁ often grazes zero, so the plasmon can be many eV wide, and another zero could have counted. Its energy hasn't been tested against measurement."], "structure": {"cell": {"a": 3.846, "b": 12.199, "c": 12.442}, "sites": [["Sc", "4a", 0, 0, 0], ["Sc", "4c", 0, 0.425, 0.25], ["Sc", "8f", 0, 0.2599, 0.6144], ["Bi", "4c", 0, 0.1077, 0.25], ["S", "8f", 0, 0.3678, 0.0572]], "relaxed_in": "r²SCAN", "starting_structure": "a calculated one from the Alexandria database"}, "values": {"unscreened_plasma_energy_of_free_electrons_eV": 2.1, "least_unscreened_plasma_energy_over_polarisations_eV": 1.76, "polarisation_of_plasmon_and_onset": "along a", "lowest_plasmon_eV": 17.19, "interband_onset_eV": null, "reflectance_percent": {"450 nm": 32, "550 nm": 41, "633 nm": 48, "650 nm": 48}, "permittivity_at_633_nm": {"ε1": -0.43, "ε2": 13}, "dip_in_reflectance": {"wavelength_nm": 440, "reflectance_percent": 32}, "interband_ε2": {"0.5 eV": 73, "0.75 eV": 47, "1 eV": 23, "1.25 eV": 19, "1.5 eV": 16, "2 eV": 13, "3 eV": 8.3, "5 eV": 8.0}, "plasmonic_quality_−ε1/ε2_at_633_nm": 0.03, "colour_CIELAB": {"L*": 71, "a*": 3, "b*": 11, "C*": 11}, "sunlight_absorbed_by_an_opaque_piece_percent": 50, "daylight_through_a_10_nm_film_percent": 41, "width_of_hyperbolic_range_eV": 0.0, "absorption_of_a_small_sphere_in_water_um2_per_um3": {"400 to 700 nm": 22, "700 to 1350 nm": 7.8}, "mean_interband_ε2_from_800_to_2500_nm": 33}, "ground_state": {"method": "r²SCAN", "program": "dft", "energy_above_hull_meV_per_atom": 9, "magnetic_order": "none"}, "notes_on_the_results": {"notes": ["The free electrons' plasma energy is 2.10 eV (2.4 along a, 2.1 along b and 1.8 along c). The plasmon is given for light polarised along a, where the crystal conducts best. That polarisation's ε₁ first rises through zero at 0.40 eV, but with an ε₂ of 83 that is too damped to count as a plasmon. The lowest zero that is sharp, or has little loss, is the plasmon at 17.19 eV.", "Up to 8 eV, the mean ε₂ of the transitions between bands has a local peak of 9.2 at 3.3 eV. For light polarised along a, the ε₂ of the transitions between bands is already over 1 at 0.3 eV, the lowest energy that is looked at, so no onset is given. A clear window, in which it stays under 1 just above the plasmon, is looked for only where the plasmon lies under 5 eV.", "At 633 nm, by axis, ε is −1.6 + 9.6i along a, −1.1 + 14i along b and 1.5 + 16i along c. Depending on the polarisation, it reflects 45% along a, 49% along b and 48% along c, a contrast of 4 points.", "The absorption of a small sphere of it in water has no strong, clear peak between 0.5 and 5 eV, but rises to 49 μm² per μm³ by 5 eV. The sphere's plasmon needs ε₁ near −3.5 and a small ε₂.", "From 0.53 eV to 2.50 eV, ε₁ is negative for one polarisation and positive for another, and that is the widest of several such stretches. But to count as hyperbolic it has to be larger in size than ε₂ in both, and no such range is 0.05 eV wide. Within that stretch it comes nearest at 1.12 eV, where ε is −7.6 + 19i along a, −10 + 22i along b and 6.5 + 22i along c."]}, "run_times": {"this_property": ["r²SCAN single point with independent-particle optics (14 atoms, 216 k-points, 124 empty bands): 50 min on 4 vCPUs (AMD EPYC)."]}}